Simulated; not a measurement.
{"formula": "Ba2RhPd", "space_group": "P2_1/m", "property": "plasma frequency and Fermi velocity", "method": {"name": "r²SCAN", "program": "The DFT code and BoltzTraP2 26.3.1", "known_error": "In our tests on 28 metals, its plasma frequencies missed the measured ones by 13% in the median and were mostly too high, most of all in the magnets Fe and FeSn, at 1.7 and 2.6 times the measured."}, "notes": ["BoltzTraP2 interpolated the bands from 630 irreducible k-points. The sums over the Fermi surface are at 300 K, without spin–orbit coupling. The plasma frequency is Drude's, unscreened. All electrons are taken to have one mean free path λ, which isn't calculated. Correlations that make electrons heavier are left out."], "structure": {"cell": {"a": 5.738, "b": 4.949, "c": 8.842, "beta": 101.53}, "sites": [["Ba", "2e", 0.2181, 0.25, 0.4335], ["Ba", "2e", 0.719, 0.25, 0.921], ["Rh", "2e", 0.2049, 0.25, 0.7642], ["Pd", "2e", 0.682, 0.25, 0.271]], "relaxed_in": "r²SCAN", "starting_structure": "a calculated one from the Alexandria database"}, "values": {"plasma_frequency_eV": 2.92, "rms_fermi_velocity_1e5_m_per_s": 3.99, "resistivity_times_mean_free_path_1e-16_ohm_m2": 24.4, "lowest_plasma_frequency_eV": 1.88, "highest_plasma_frequency_eV": 4.26, "resistivity_times_mean_free_path_along_best_axis_1e-16_ohm_m2": 11.2, "resistivity_times_mean_free_path_along_worst_axis_1e-16_ohm_m2": 60.7}, "ground_state": {"method": "r²SCAN", "program": "dft", "energy_above_hull_meV_per_atom": 66, "magnetic_order": "none"}, "notes_on_the_results": {"notes": ["The plasma frequency is 4.26 eV along b, 1.99 at 8° from the normal to the ab plane and 1.88 at 8° from a, with a root mean square of 2.92. On their own k-mesh, these sums have 0.63 states per eV and atom at the Fermi level.", "The resistivity times λ is 11.2 × 10⁻¹⁶ Ω m² along b, 56.8 at 2° from the normal to the ab plane and 60.7 at 2° from a, with a harmonic mean of 24.4."]}, "run_times": {"this_property": ["r²SCAN single point with band energies, 5 runs (8 atoms, 196 k-points): from 10 s (bands at 91 k-points) to 22 s (bands at 630 k-points) on 16 vCPUs, summing to 77 s.", "BoltzTraP2, band interpolation and Boltzmann transport, 3 runs (8 atoms): from 2 s (3 bands, 91 irreducible k-points) to 4 s (4 bands, 630 irreducible k-points) on 4 vCPUs (AMD EPYC), summing to 9 s.", "Together these used 21 vCPU-minutes."]}}